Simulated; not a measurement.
{"formula": "Cs2CuCl4", "space_group": "Pnma", "property": "sound speeds, the Debye temperature, and rough estimates of the thermal conductivity", "method": {"name": "Christoffel's equation for sound, starting from the crystal as relaxed in revPBE+D3", "program": "dft", "run_in": "revPBE+D3", "by_quantity": ["Debye temperature, longitudinal speed of sound, transverse speed of sound: revPBE+D3, from the elastic constants"], "in_general": "The elastic constants, from strained cells in the ground state's own method, give the speeds and the Debye temperature. Cahill's model gives the conductivity of a glass, and Slack's formula a rough one for the crystal, with no scattering calculated and the anharmonicity guessed from Poisson's ratio. In our test on 51 measured crystals, with r²SCAN's elastic constants, Slack's was typically off by a factor of 2.6, either way. The ground state's own program gives the stresses. Our own scripts fit the elastic constants to them, and apply the published formulas."}, "caution": "Some of these results are doubtful; see the notes after them.", "values": {"longitudinal_sound_speed_of_a_polycrystal_in_km/s": 2.25, "shear_sound_speed_of_a_polycrystal_in_km/s": 1.1, "Debye_mean_of_the_sound_speeds_in_km/s": 1.21, "highest_sound_speed_in_any_direction_in_km/s": 2.56, "lowest_sound_speed_in_any_direction_in_km/s": 0.66, "acoustic_impedance_of_a_polycrystal_in_MRayl": 7.4, "Debye_temperature_from_the_elastic_constants_in_K": 112, "least_lattice_thermal_conductivity_at_300_K_by_Cahill's_model_in_W/(m_K)": 0.23, "lattice_thermal_conductivity_at_300_K_by_Slack's_formula_in_W/(m_K)": 0.1}, "structure": {"cell": {"a": 9.944, "b": 7.693, "c": 12.45}, "sites": [["Cs", "4c", 0.0117, 0.25, 0.1708], ["Cs", "4c", 0.1359, 0.25, 0.6026], ["Cu", "4c", 0.231, 0.25, 0.9161], ["Cl", "4c", 0.0069, 0.25, 0.8764], ["Cl", "4c", 0.3484, 0.25, 0.0731], ["Cl", "8d", 0.2124, 0.0161, 0.3578]], "relaxed_in": "revPBE+D3", "starting_structure": "a measured one from the Crystallography Open Database"}, "notes_on_the_results": {"notes": ["Sound, from the elastic constants by the DFT code's revPBE+D3: in a polycrystal 2.25 km/s lengthwise and 1.10 in shear, from a bulk modulus of 11.3 GPa, a shear modulus of 4.0 GPa and a density of 3.29 g/cm³. Its acoustic impedance is 7.4 MRayl.", "The three waves' speeds in km/s are 2.41, 1.23 and 1.02 along a; 2.56, 1.02 and 0.66 along b; 2.47, 1.23 and 0.66 along c. Over all directions they range from 0.66 to 2.56.", "Debye temperature: 112 K, from a mean speed of 1.21 km/s, which is over the single crystal's directions and weights the slowest waves most.", "Cahill's model gives 0.23 W/(m K) at 300 K for the conductivity that its lattice would have as a glass, which is roughly the least that it could have.", "Slack's formula gives 0.077 W/(m K) at 300 K, for 28 atoms in the primitive cell and a Grüneisen parameter of 2.07, which is only guessed from Poisson's ratio, 0.34. No scattering of phonons was calculated. That is under the value for a glass, so one of the two estimates has failed here."]}, "run_times": {"this_calculation": ["revPBE+D3 relaxation in a fixed cell for the elastic constants, 9 runs (56 atoms, 36 k-points, spin-polarised): from 94 s (4 steps) to 8.3 min (5 steps) on 16 vCPUs, summing to 34 min.", "revPBE+D3 single point for the elastic constants (56 atoms, 36 k-points, spin-polarised): 43 s on 16 vCPUs (AMD EPYC).", "Together these used 9.4 vCPU-hours."]}}